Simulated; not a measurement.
{"formula": "Y4Co3Ge8", "space_group": "Pmm2", "property": "electric field gradients and quadrupole couplings", "method": {"name": "r²SCAN", "program": "dft", "known_error": "In our tests on 74 crystals, 83 quadrupole couplings of various elements lay typically 10% from the measured ones, and within 25% four times in five, though small ones can be far off."}, "notes": ["The gradients are for atoms at rest. Vzz is the tensor's principal value of largest size. A coupling is the size of eQVzz/h, for the isotope's tabulated quadrupole moment Q (Stone, IAEA, INDC(NDS)-0833, 2021). A site's number counts its element's sites in the structure's order.", "The remaining notes are on the crystal's structure and ground state.", "r²SCAN puts the magnetic metals Cr, Fe and Co too low in energy beside many of their compounds, so one that has been made can seem unstable, most of all where that element is among its competing phases."], "caution": "Some of these results are doubtful; see the notes after them.", "structure": {"cell": {"a": 4.085, "b": 4.137, "c": 16.211}, "sites": [["Y", "1a", 0, 0, 0], ["Y", "1b", 0, 0.5, 0.4975], ["Y", "1c", 0.5, 0, 0.7842], ["Y", "1d", 0.5, 0.5, 0.2816], ["Co", "1a", 0, 0, 0.1996], ["Co", "1b", 0, 0.5, 0.7112], ["Co", "1c", 0.5, 0, 0.5704], ["Ge", "1a", 0, 0, 0.3393], ["Ge", "1a", 0, 0, 0.6413], ["Ge", "1b", 0, 0.5, 0.1335], ["Ge", "1b", 0, 0.5, 0.8501], ["Ge", "1c", 0.5, 0, 0.1344], ["Ge", "1c", 0.5, 0, 0.4319], ["Ge", "1d", 0.5, 0.5, 0.6408], ["Ge", "1d", 0.5, 0.5, 0.9485]], "relaxed_in": "r²SCAN", "starting_structure": "a guess, made by putting other elements into another crystal's structure, and relaxing or resizing it with learned potentials"}, "values": {"sites": {"Y1": {"Vzz_1e21_V_per_m2": 0.87, "asymmetry": 0.97}, "Y2": {"Vzz_1e21_V_per_m2": 2.96, "asymmetry": 0.37}, "Y3": {"Vzz_1e21_V_per_m2": 3.42, "asymmetry": 0.32}, "Y4": {"Vzz_1e21_V_per_m2": -1.27, "asymmetry": 0.78}, "Co1": {"Vzz_1e21_V_per_m2": -1.13, "asymmetry": 0.01, "Vzz_axis": "along a", "isotope": "59Co", "quadrupole_coupling_size_MHz": 11.4, "highest_NQR_line_MHz": 2.45}, "Co2": {"Vzz_1e21_V_per_m2": 0.73, "asymmetry": 0.18, "Vzz_axis": "along b", "isotope": "59Co", "quadrupole_coupling_size_MHz": 7.39, "highest_NQR_line_MHz": 1.58}, "Co3": {"Vzz_1e21_V_per_m2": 0.75, "asymmetry": 0.76, "Vzz_axis": "along b", "isotope": "59Co", "quadrupole_coupling_size_MHz": 7.6, "highest_NQR_line_MHz": 1.53}, "Ge1": {"Vzz_1e21_V_per_m2": 7.98, "asymmetry": 0.1, "isotope": "73Ge", "quadrupole_coupling_size_MHz": 37.8, "highest_NQR_line_MHz": 6.3}, "Ge2": {"Vzz_1e21_V_per_m2": -5.57, "asymmetry": 0.31, "isotope": "73Ge", "quadrupole_coupling_size_MHz": 26.4, "highest_NQR_line_MHz": 4.37}, "Ge3": {"Vzz_1e21_V_per_m2": 17.8, "asymmetry": 0.35, "isotope": "73Ge", "quadrupole_coupling_size_MHz": 84.3, "highest_NQR_line_MHz": 13.9}, "Ge4": {"Vzz_1e21_V_per_m2": 5.69, "asymmetry": 0.01, "isotope": "73Ge", "quadrupole_coupling_size_MHz": 26.9, "highest_NQR_line_MHz": 4.49}, "Ge5": {"Vzz_1e21_V_per_m2": 19.0, "asymmetry": 0.17, "isotope": "73Ge", "quadrupole_coupling_size_MHz": 90.2, "highest_NQR_line_MHz": 15.0}, "Ge6": {"Vzz_1e21_V_per_m2": 8.69, "asymmetry": 0.31, "isotope": "73Ge", "quadrupole_coupling_size_MHz": 41.2, "highest_NQR_line_MHz": 6.81}, "Ge7": {"Vzz_1e21_V_per_m2": -5.74, "asymmetry": 0.39, "isotope": "73Ge", "quadrupole_coupling_size_MHz": 27.2, "highest_NQR_line_MHz": 4.48}, "Ge8": {"Vzz_1e21_V_per_m2": -11.3, "asymmetry": 0.28, "isotope": "73Ge", "quadrupole_coupling_size_MHz": 53.4, "highest_NQR_line_MHz": 8.84}}}, "ground_state": {"method": "r²SCAN", "program": "dft", "energy_above_hull_meV_per_atom": 12, "magnetic_order": "none"}, "notes_on_the_results": {"notes": ["At Co3, a coarser mesh of k-points changes the gradient by 6%.", "By Löwdin's projections, Co1's d orbitals hold 8.03 electrons, and dxy + dx²−y² − (dxz + dyz)/2 − dz² is −0.01, with z along the axis of Vzz; Co2's d orbitals hold 8.06 electrons, and dxy + dx²−y² − (dxz + dyz)/2 − dz² is +0.03, with z along the axis of Vzz; Co3's d orbitals hold 8.06 electrons, and dxy + dx²−y² − (dxz + dyz)/2 − dz² is +0.01, with z along the axis of Vzz. These counts move charge from anions to cations, so they compare only between sites with like neighbours, and to about 0.03 electron. A positive imbalance makes Vzz more positive, but uneven p orbitals, which aren't counted, often outweigh it.", "At Y1, Y2, Y3, Y4, Ge1, Ge2, Ge3, Ge4, Ge5, Ge6, Ge7 and Ge8, a coarser mesh of k-points may change the gradient by up to a quarter, or by 0.04 × 10²¹ V/m² where it is small.", "Where the asymmetry is near 1, Vzz's sign and axis say little."]}, "run_times": {"this_property": ["r²SCAN single point with electric field gradients, 2 runs (15 atoms): 28 s (324 k-points) and 52 s (720 k-points) on 16 vCPUs (AMD EPYC).", "r²SCAN single point (15 atoms, 324 k-points): 41 s on 16 vCPUs (AMD EPYC).", "Together these used 32 vCPU-minutes."]}}